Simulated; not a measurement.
{"material": "amorphous InGaZnO₄", "defect": "W in place of In", "method": "These results are calculated by density functional theory, in the hybrid HSE06 unless a key names another functional. The film is modelled by 6 periodic cells, with no surface, which were chosen from 8 for a low energy and a wide gap. First the learned potential PET-MAD-S 1.6 quenched them from the melt at about 60 K/ps, with springs to keep hot anions from pairing. r²SCAN then aged each by keeping whichever of over 100 local disturbances lowered it, and r²SCAN+rVV10 relaxed it to zero stress. Plain r²SCAN then relaxed its atoms once more. Each site is a random In atom of a cell. The film only relaxes about the defect, and isn't melted or annealed with it, so an impurity that was there during growth may be bonded otherwise. Our plane-wave PAW DFT code relaxed each charge at fixed volume and spin, first in r²SCAN (500 eV) from distorted starts and from the neighbouring charges' structures, and then in HSE06 (450 eV) from the best of those, at the k-point (¼, ¼, ¼), with Γ too for the band edges. Spin–orbit coupling and zero-point motion are left out. Charged cells have Kumagai and Oba's correction, and vertical levels that of Gake et al., both in our own code, with the film's dielectric constants from perturbation theory in r²SCAN, at Γ in one to three of its cells.", "known_error": "In our tests, mostly on vacancies, H and main-group guests in oxides and nitrides, a site's thermodynamic level in HSE06 moved by 0.05 eV in VASP at the same structures (root mean square), by 0.2 in a cell four times as large, and by 0.2 with 60% more starts, which moved a mean of six sites by 0.1. Most hardly moved, and a few by 1 eV or more. Those starts moved HSE06's vertical levels by 0.4 eV, and formation energies in both HSE06 and r²SCAN by 0.2, apart from two sites in Si₃N₄. Where we compared them, HSE06's gaps of such cells lay from about 1.5 eV under measured ones (SiO₂ and AlN) to about 1 over (Nb₂O₅), so whether a level near an edge is in a real film's gap isn't settled.", "check_against_measurements": "In HSE06, eleven vertical levels in amorphous oxides were 0.9 eV from measured absorption, photoemission and detrapping energies (root mean square), which misses our bar of 0.6, though an absorption also has the attraction that these leave out. The error in a change was 1.2 eV, against 2.1 for predicting none. HSE06's thermodynamic levels in two silicate glasses failed against redox potentials in melts: under 80% of pairs were in order, and changes were worse than predicting none. A melt compensates each charge and these cells don't, and the errors follow the defect's charge, by about 1 eV for each unit.", "definitions": "A level is the Fermi level at which two relaxed charges are equal in energy, whatever barrier lies between them. A vertical level keeps the atoms of its first charge, and has no attraction between electron and hole. Each method's edges are its own highest filled and lowest empty levels of the same cell with nothing added. They can be tail states, and they and the film's own traps can lie on the miscoordinated atoms that a fast quench leaves. U is the level at which a charge gains an electron less that at which it loses one. It is given only at sites where every carrier is on or beside the defect, and the spin on the W changes in both steps with no bond between anions made or broken, so its mean needn't be the difference of the mean levels. A carrier counts as spread if under about half of it lies in a sphere of 15 atoms' volume. So small a cell can't hold a shallow, hydrogen-like state. A state with no unpaired electron is spin-restricted. Each method has its own state of each charge, which is the lowest that it found, except that one with a spread carrier has to be 0.7 eV lower to count, and one with a carrier trapped elsewhere 0.5 eV. Charges that weren't tried can be lower, as the film itself can trap further carriers. A bond is any contact within 0.45 Å of the covalent radii's sum that no third atom bridges at over 80°. Formation energies have the Fermi level at the method's own valence edge, and exchange atoms with bcc W and tetragonal In. They leave out what the glass itself gained, where undoing the defect shows a gain. If the W held all the change, its formal valence would be the charge plus 3. An atom's spin or share is that in its Voronoi cell.", "charges_tried": ["+3", "+2", "+1", "0", "−1"], "site": "2 of 6", "place_angstrom": [4.53, 4.32, 8.61], "bonds_of_the_In_that_was_there_in_r2scan": "O at 2.11, O at 2.13, O at 2.13, O at 2.17, O at 2.20 Å", "the_host_cells_atoms_by_number_of_bonds_in_r2scan": {"Ga": {"4": 6, "5": 8, "6": 1}, "In": {"5": 10, "6": 5}, "O": {"3": 24, "4": 36}, "Zn": {"4": 9, "5": 6}}, "structure_before_relaxing_made_from_the_r2scan_host": {"lattice_angstrom": [[10.762, 0.066, 0.097], [0.063, 10.805, 0.177], [0.095, 0.18, 10.939]], "positions_angstrom": {"Ga1": [2.59, 1.94, 9.95], "Ga2": [9.46, 5.18, 1.3], "Ga3": [8.39, 5.13, 3.94], "Ga4": [1.26, 4.55, 8.1], "Ga5": [6.29, 9.72, 11.12], "Ga6": [4.01, 0.73, 1.12], "Ga7": [6.74, 2.55, 2.58], "Ga8": [10.68, 6.8, 5.81], "Ga9": [8.2, 8.57, 4.91], "Ga10": [0.87, 7.82, 10.65], "Ga11": [3.27, 10.95, 4.59], "Ga12": [10.82, 9.31, 8.26], "Ga13": [5.03, 8.96, 6.16], "Ga14": [10.84, 10.17, 5.41], "Ga15": [7.65, 3.0, 7.92], "In16": [9.28, 6.02, 9.02], "In17": [0.11, 2.49, 3.29], "In18": [1.58, 4.73, 0.12], "In19": [3.79, 6.86, 1.08], "In20": [5.02, 1.25, 7.4], "In21": [2.47, 7.81, 7.76], "In22": [6.45, 4.66, 0.59], "In23": [7.12, 6.26, 6.6], "In24": [5.58, 7.35, 9.18], "In25": [9.94, 1.98, 0.24], "In26": [10.5, 1.49, 8.12], "In27": [7.66, 9.73, 8.04], "In28": [9.11, 10.71, 2.88], "In29": [1.54, -0.77, 1.87], "O30": [0.79, 1.58, 9.8], "O31": [6.65, 2.2, 6.33], "O32": [8.01, 4.81, 7.81], "O33": [10.56, 5.55, 7.14], "O34": [3.7, 5.92, 4.23], "O35": [1.93, 3.27, 3.97], "O36": [2.5, 5.78, 7.56], "O37": [8.74, 2.41, 9.47], "O38": [5.19, 3.3, 3.35], "O39": [0.21, 6.23, 1.0], "O40": [3.24, 0.99, 2.78], "O41": [0.17, 4.73, 9.59], "O42": [0.91, 6.65, 4.17], "O43": [9.47, 10.35, 9.03], "O44": [1.7, 10.01, 4.28], "O45": [2.45, 6.85, 10.43], "O46": [6.78, 5.02, 4.88], "O47": [5.78, 6.3, 1.88], "O48": [5.98, 2.78, 8.81], "O49": [10.55, 3.63, 1.44], "O50": [3.52, 1.16, 5.84], "O51": [9.92, 0.97, 4.46], "O52": [4.34, 8.73, 8.19], "O53": [4.11, 3.74, 6.53], "O54": [4.89, 8.53, 10.82], "O55": [5.25, 6.01, 7.52], "O56": [10.02, 9.07, 4.0], "O57": [6.51, 7.97, 5.59], "O58": [0.98, 3.03, 7.03], "O59": [4.65, 9.75, 4.46], "O60": [8.87, 6.41, 2.65], "O61": [7.66, 8.47, 0.38], "O62": [3.41, 2.37, 0.53], "O63": [7.3, 1.08, 3.52], "O64": [8.87, 6.82, 5.34], "O65": [8.54, 0.46, 0.73], "O66": [9.07, 2.29, 6.86], "O67": [7.85, 4.05, 2.41], "O68": [2.81, 10.54, 0.41], "O69": [7.53, 7.61, 8.38], "O70": [5.66, 10.69, 1.51], "O71": [9.84, 4.11, 4.41], "O72": [6.04, 10.35, 6.89], "O73": [6.3, 2.59, 0.79], "O74": [10.92, 0.94, 1.97], "O75": [0.5, 8.24, 6.59], "O76": [1.64, 9.1, 9.21], "O77": [10.29, 7.79, 9.43], "O78": [2.63, 3.78, 9.35], "O79": [3.59, 0.92, 8.82], "O80": [8.37, 5.52, 10.86], "O81": [0.57, 10.71, 7.01], "O82": [2.87, 4.91, 1.76], "O83": [3.44, 7.96, 5.93], "O84": [5.09, 5.59, 10.27], "O85": [6.61, 10.75, 9.64], "O86": [8.71, 9.92, 6.14], "O87": [10.83, 8.96, 1.07], "O88": [7.55, 9.1, 3.23], "O89": [2.63, 8.15, 2.28], "Zn90": [9.31, 9.74, 10.92], "Zn91": [3.38, 3.04, 2.48], "Zn92": [2.5, 2.79, 5.85], "Zn93": [7.36, 7.53, 2.01], "Zn94": [2.01, 5.19, 3.55], "Zn95": [7.1, 1.61, 10.35], "Zn96": [2.75, 7.88, 4.16], "Zn97": [6.07, 10.35, 3.41], "Zn98": [5.56, 3.35, 5.28], "Zn99": [5.35, 5.39, 3.52], "Zn100": [10.04, 3.86, 6.28], "Zn101": [10.63, 7.55, 2.73], "Zn102": [8.13, 1.13, 5.47], "Zn103": [3.49, 9.87, 9.66], "Zn104": [3.84, 5.79, 6.11], "W105": [4.53, 4.32, 8.61]}}, "gap_in_hse06_ev": 2.61, "gap_in_r2scan_ev": 1.39, "levels": [{"charges": "+3/+2", "above_valence_edge_in_hse06_ev": 2.45, "below_conduction_edge_in_hse06_ev": 0.16, "above_valence_edge_in_r2scan_ev": 1.55}, {"charges": "+2/+1", "above_valence_edge_in_hse06_ev": 2.97, "below_conduction_edge_in_hse06_ev": -0.35, "notes_on_hse06": ["Here it lies above the conduction edge, so charge +1 is at best metastable."]}, {"charges": "+1/0", "above_valence_edge_in_hse06_ev": null, "below_conduction_edge_in_hse06_ev": null, "notes_on_hse06": ["Here there is no value, as a carrier is spread over the cell at charge 0."]}, {"charges": "0/−1", "above_valence_edge_in_hse06_ev": null, "below_conduction_edge_in_hse06_ev": null, "notes_on_hse06": ["Here there is no value, as a carrier is spread over the cell at charge 0 and −1."]}], "vertical_levels": [{"from_charge": "+2", "to_charge": "+3", "above_valence_edge_in_hse06_ev": 1.16, "below_conduction_edge_in_hse06_ev": 1.45}, {"from_charge": "+1", "to_charge": "+2", "above_valence_edge_in_hse06_ev": 1.8, "below_conduction_edge_in_hse06_ev": 0.81}], "u_by_charge_in_hse06_ev": {"+2": 0.52}, "states_in_hse06": [{"charge": "+3", "unpaired_electrons": 0, "lowest_of_the_charges_tried_at_fermi_levels": "below 2.45 eV", "formation_energy_in_r2scan_ev": -4.65, "correction_included_in_hse06_ev": 1.32, "bonds_of_the_added_W": "O at 1.76, O at 1.82, O at 1.90, O at 1.96, O at 1.98, O at 2.32 Å", "unpaired_electrons_tried_in_either_method": [0], "starts": {"HSE06": 1, "r²SCAN": 7}, "largest_force_ev_per_angstrom": 0.035, "relaxed_positions_of_atoms_that_moved_over_0.15_angstrom": {"Ga1": [2.59, 1.8, 10.0], "Ga2": [9.33, 5.15, 1.36], "Ga15": [7.8, 3.0, 7.98], "In18": [1.46, 4.75, 0.28], "In20": [5.01, 1.04, 7.44], "In26": [10.69, 1.42, 8.01], "O31": [6.67, 2.17, 6.64], "O36": [2.7, 5.73, 7.69], "O37": [8.52, 2.48, 9.6], "O47": [5.71, 6.22, 1.77], "O48": [5.63, 3.15, 8.81], "O50": [3.69, 1.28, 5.77], "O53": [4.2, 3.81, 6.66], "O75": [0.58, 8.12, 6.7], "O78": [2.89, 3.71, 9.15], "O84": [5.06, 5.47, 9.97], "Zn95": [7.15, 1.48, 10.58], "Zn96": [2.63, 7.99, 4.18], "Zn98": [5.68, 3.27, 5.37], "Zn104": [3.9, 5.98, 6.03], "W105": [4.44, 4.39, 8.46]}}, {"charge": "+2", "unpaired_electrons": 1, "carriers": "on or beside the defect", "lowest_of_the_charges_tried_at_fermi_levels": "above 2.45 eV", "formation_energy_in_r2scan_ev": -3.1, "correction_included_in_hse06_ev": 0.64, "bonds_of_the_added_W": "O at 1.84, O at 1.88, O at 1.98, O at 1.99, O at 2.03, O at 2.26 Å", "atoms_with_most_spin": [{"atom": "W105", "spin": 0.72}], "unpaired_electrons_tried_in_either_method": [1], "starts": {"HSE06": 2, "r²SCAN": 8}, "largest_force_ev_per_angstrom": 0.015, "relaxed_positions_of_atoms_that_moved_over_0.15_angstrom": {"Ga2": [9.3, 5.12, 1.36], "In18": [1.44, 4.77, 0.27], "In20": [4.94, 1.11, 7.33], "In22": [6.34, 4.53, 0.29], "O31": [6.6, 2.18, 6.6], "O32": [8.2, 4.82, 7.72], "O33": [10.71, 5.59, 7.14], "O36": [2.72, 5.72, 7.66], "O39": [0.03, 6.22, 0.99], "O47": [5.74, 6.17, 1.71], "O48": [5.94, 3.46, 8.92], "O78": [2.88, 3.7, 9.15], "O84": [4.98, 5.59, 10.05], "Zn95": [7.23, 1.48, 10.54], "Zn104": [3.91, 5.91, 5.99], "W105": [4.41, 4.45, 8.46]}}, {"charge": "+1", "unpaired_electrons": 2, "carriers": "on or beside the defect", "correction_included_in_hse06_ev": 0.2, "bonds_of_the_added_W": "O at 1.92, O at 1.96, O at 2.01, O at 2.10, O at 2.11, O at 2.26 Å", "atoms_with_most_spin": [{"atom": "W105", "spin": 1.46}], "other_minima": [{"uncorrected_energy_over_this_in_hse06_ev": -0.11, "unpaired_electrons": 2, "carriers": "some away from the defect"}, {"uncorrected_energy_over_this_in_hse06_ev": 0.03, "unpaired_electrons": 0, "carriers": "some spread over the cell"}], "unpaired_electrons_tried_in_either_method": [0, 2], "starts": {"HSE06": 4, "r²SCAN": 12}, "largest_force_ev_per_angstrom": 0.035, "relaxed_positions_of_atoms_that_moved_over_0.15_angstrom": {"Ga2": [9.33, 5.08, 1.35], "Ga15": [7.64, 3.07, 8.07], "In20": [4.89, 1.11, 7.34], "In22": [6.33, 4.5, 0.21], "O31": [6.52, 2.25, 6.68], "O32": [8.21, 4.82, 7.71], "O33": [10.72, 5.61, 7.15], "O36": [2.7, 5.73, 7.68], "O47": [5.78, 6.17, 1.73], "O48": [6.0, 3.6, 9.08], "O67": [8.01, 3.97, 2.5], "O84": [4.9, 5.7, 10.16], "Zn95": [7.24, 1.48, 10.57], "Zn100": [9.96, 3.93, 6.39], "W105": [4.43, 4.52, 8.5]}}, {"charge": "0", "unpaired_electrons": 1, "carriers": "some spread over the cell", "bonds_of_the_added_W": "O at 1.82, O at 1.90, O at 1.98, O at 1.99, O at 2.00, O at 2.24 Å", "atoms_with_most_spin": [{"atom": "W105", "spin": 0.72}], "other_minima": [{"uncorrected_energy_over_this_in_hse06_ev": 0.16, "unpaired_electrons": 1}, {"uncorrected_energy_over_this_in_hse06_ev": 0.17, "unpaired_electrons": 3}], "unpaired_electrons_tried_in_either_method": [1, 3], "starts": {"HSE06": 5, "r²SCAN": 14}, "largest_force_ev_per_angstrom": 0.028, "relaxed_positions_of_atoms_that_moved_over_0.15_angstrom": {"Ga1": [2.49, 1.74, 10.0], "Ga2": [9.58, 5.31, 1.19], "Ga3": [8.24, 4.84, 3.71], "Ga6": [4.17, 1.02, 1.08], "Ga7": [6.47, 2.38, 2.64], "Ga14": [10.86, 10.3, 5.3], "Ga15": [7.54, 3.04, 8.12], "In18": [1.68, 4.59, 0.2], "In22": [6.61, 4.31, 0.31], "In26": [10.73, 1.39, 7.96], "In29": [1.57, -0.64, 1.78], "O30": [0.66, 1.67, 9.75], "O34": [3.74, 6.06, 4.12], "O36": [2.67, 5.67, 7.63], "O37": [8.08, 2.91, 9.98], "O38": [5.07, 3.29, 3.46], "O39": [0.33, 6.29, 1.08], "O44": [1.72, 10.14, 4.21], "O47": [5.79, 6.13, 1.65], "O48": [5.63, 3.02, 8.66], "O50": [3.54, 1.29, 5.76], "O60": [8.83, 6.25, 2.65], "O62": [2.86, 2.59, 0.54], "O63": [7.19, 0.97, 3.55], "O64": [8.9, 6.96, 5.46], "O66": [9.03, 2.22, 7.24], "O67": [7.65, 3.75, 2.24], "O68": [2.92, 10.77, 0.37], "O70": [5.54, 10.51, 1.52], "O71": [9.61, 3.96, 4.5], "O73": [5.72, 2.27, 0.9], "O75": [0.63, 8.05, 6.82], "O78": [2.83, 3.67, 9.08], "O79": [3.46, 0.87, 8.72], "O81": [0.65, 10.57, 6.93], "O84": [5.25, 5.29, 9.92], "Zn91": [3.26, 3.1, 2.55], "Zn93": [7.35, 7.38, 1.93], "Zn95": [7.07, 1.38, 10.64], "Zn96": [2.8, 8.04, 4.14], "Zn97": [6.03, 10.14, 3.37], "Zn99": [5.3, 5.32, 3.33], "Zn100": [9.77, 3.86, 6.4], "Zn104": [3.88, 5.96, 5.98], "W105": [4.35, 4.39, 8.39]}}, {"charge": "−1", "unpaired_electrons": 2, "carriers": "some spread over the cell", "bonds_of_the_added_W": "O at 1.91, O at 1.96, O at 2.01, O at 2.09, O at 2.11, O at 2.25 Å", "atoms_with_most_spin": [{"atom": "W105", "spin": 1.46}], "other_minima": [{"uncorrected_energy_over_this_in_hse06_ev": 0.15, "unpaired_electrons": 0}, {"uncorrected_energy_over_this_in_hse06_ev": 0.27, "unpaired_electrons": 2}, {"uncorrected_energy_over_this_in_hse06_ev": 0.43, "unpaired_electrons": 0}, {"uncorrected_energy_over_this_in_hse06_ev": 0.66, "unpaired_electrons": 4}], "unpaired_electrons_tried_in_either_method": [0, 2, 4], "starts": {"HSE06": 6, "r²SCAN": 19}, "largest_force_ev_per_angstrom": 0.011, "relaxed_positions_of_atoms_that_moved_over_0.15_angstrom": {"Ga2": [9.33, 5.09, 1.34], "Ga15": [7.63, 3.06, 8.06], "In20": [4.91, 1.1, 7.35], "In22": [6.32, 4.51, 0.21], "O31": [6.52, 2.25, 6.67], "O32": [8.22, 4.8, 7.68], "O33": [10.73, 5.62, 7.14], "O36": [2.7, 5.73, 7.69], "O47": [5.78, 6.18, 1.73], "O48": [6.0, 3.6, 9.07], "O67": [8.01, 3.97, 2.5], "O84": [4.89, 5.7, 10.16], "Zn95": [7.25, 1.48, 10.56], "Zn100": [9.93, 3.94, 6.4], "W105": [4.42, 4.52, 8.5]}}]}